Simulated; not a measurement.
{"formula": "Ti2Co2Ir2ZnGa", "space_group": "P-4m2", "property": "relaxed structure and formation energy", "method": {"name": "r²SCAN", "program": "dft", "known_error": "On magnetic metals in our tests, it missed measured formation enthalpies by 0.08 eV per atom and volumes by 2% on average. Its competing phases and elements may have used any of our builds. Put on one zero, their energies agreed within 0.13 meV per atom in nine of ten, but about one magnetic run in fifty ended in another state."}, "notes": ["A learned potential took the relaxation's first steps, and DFT finished it. No distortion of lower symmetry was looked for, except any that an order of spins or orbitals brings, so the crystal may be unstable against one.", "The values with spin–orbit coupling rest on a further run, with no atom moved and the spins started along c. All the others leave it out.", "The hull is built from a list of measured and predicted phases of these elements, in the same method. Most of those were relaxed by a learned potential and then loosely by DFT, which in a few left the potential's cell as it was.", "In our tests the cohesive energies of 22 transition metals missed by 0.4 eV per atom on average, and a compound carries its elements' errors in proportion.", "The states at the Fermi level are averaged over about 0.1 eV.", "A label such as Ti1 counts that element's sites, in the structure's order.", "Our list of phases has no other structure of this formula, so none was compared.", "r²SCAN puts the magnetic metals Cr, Fe and Co too low in energy beside many of their compounds, so one that has been made can seem unstable, most of all where that element is among its competing phases. In our tests, the formation energies of CoSb, Co₂P, Zr₂Co, HfCo₂, FeGe, FeSi and Cr₃Si lay about 0.1 to 0.2 eV per atom above measured ones, but those of Pt's alloys with Cr or Fe (CrPt₃, FePt, FePt₃ and Fe₃Pt) lay about as far below.", "r²SCAN can give a metal moments that are too large, or that the real one lacks, and can choose the wrong order."], "caution": "Some of these results are doubtful; see the notes after them.", "values": {"formation_energy_eV_per_atom": -0.645, "energy_above_hull_meV_per_atom": 10, "cohesive_energy_eV_per_atom": 5.32, "band_gap_eV": 0.0, "states_at_fermi_level_per_eV_per_atom": 0.29, "unenhanced_sommerfeld_coefficient_mJ_per_K2_per_mol_of_atoms": 0.69, "density_g_per_cm3": 11.35, "volume_Å3_per_atom": 13.4, "magnetic_order": "antiferromagnetic", "kind_of_order_is_decided_in_this_method": true, "net_moment_μB_per_formula_unit": 0.0, "formation_energy_with_spin_orbit_eV_per_atom": -0.637, "band_gap_with_spin_orbit_eV": 0.0, "states_at_fermi_level_with_spin_orbit_per_eV_per_atom": 0.31, "dimensions_of_bonding": 3, "is_polar": false, "nearest_neighbours_Å": {"Ir–Ga": 2.58, "Ti–Ir": 2.58, "Co–Zn": 2.59, "Ti–Co": 2.59}, "neighbours": {"Ti1": "4 Co at 2.59 Å, 4 Ir at 2.60 Å, 4 Zn at 2.99 Å and 2 Ga at 3.00 Å", "Ti2": "4 Ir at 2.58 Å, 4 Co at 2.60 Å, 4 Ga at 2.99 Å and 2 Zn at 3.00 Å", "Co": "4 Ti (2 at 2.59 and 2 at 2.60 Å), 2 Zn at 2.59 Å, 2 Ga at 2.60 Å and 6 Ir (5 at 2.99 and 1 at 3.01 Å)", "Ir": "4 Ti (2 at 2.58 and 2 at 2.60 Å), 2 Ga at 2.58 Å, 2 Zn at 2.60 Å and 6 Co (5 at 2.99 and 1 at 3.01 Å)", "Zn": "4 Co at 2.59 Å, 4 Ir at 2.60 Å and 6 Ti (4 at 2.99 and 2 at 3.00 Å)", "Ga": "4 Ir at 2.58 Å, 4 Co at 2.60 Å and 6 Ti (4 at 2.99 and 2 at 3.00 Å)"}, "lowest_mixture_of_other_formulas": [{"formula": "Co2TiGa", "space_group": "Fm-3m", "share_of_atoms": 0.5, "formation_energy_eV_per_atom": -0.509, "structure_is_from": "the Materials Project"}, {"formula": "TiIr2Zn", "space_group": "Fm-3m", "share_of_atoms": 0.5, "formation_energy_eV_per_atom": -0.801, "structure_is_from": "the Materials Project"}], "energy_above_that_mixture_meV_per_atom": 10}, "structure": {"cell": {"a": 4.229, "c": 5.995}, "sites": [["Ti", "1a", 0, 0, 0], ["Ti", "1c", 0.5, 0.5, 0.5], ["Co", "2g", 0, 0.5, 0.2491], ["Ir", "2g", 0, 0.5, 0.7477], ["Zn", "1b", 0.5, 0.5, 0], ["Ga", "1d", 0, 0, 0.5]], "relaxed_in": "r²SCAN", "before_relaxation": {"source": "a calculated one from the Open Quantum Materials Database", "space_group": "P-4m2", "cell": {"a": 4.248, "c": 6.005}, "sites": [["Ti", "1a", 0, 0, 0], ["Ti", "1c", 0.5, 0.5, 0.5], ["Co", "2g", 0, 0.5, 0.25], ["Ir", "2g", 0, 0.5, 0.7494], ["Zn", "1b", 0.5, 0.5, 0], ["Ga", "1d", 0, 0, 0.5]]}}, "notes_on_the_results": {"notes": ["The formation energy is relative to ω-Ti (lower in r²SCAN than its usual form), ferromagnetic fcc Co (lower in r²SCAN than its usual form), fcc Ir, hcp Zn and α-Ga.", "In its magnetic order, a distortion strains the crystal by up to 0.2%, which is averaged out in the structure that is given.", "Its electrons could fill whole bands, but these overlap the next by at least 1.49 eV."]}, "run_times": {"relaxation_and_ground_state": ["The learned potential PET-OMat, first guess at the structure, which DFT may not use (8 atoms): 9 s on 4 vCPUs (AMD EPYC).", "r²SCAN single point, 8 runs: from 11 s (8 atoms, 96 k-points, spin-polarised) to 43 s (16 atoms, 144 k-points, spin-polarised, light settings) on 4 vCPUs (AMD EPYC), summing to 3.6 min.", "r²SCAN single point, 8 runs (spin-polarised): from 13 s (16 atoms, 144 k-points, light settings) to 73 s (32 atoms, 200 k-points) on 16 vCPUs (AMD EPYC), summing to 4.4 min.", "r²SCAN relaxation, 4 runs (spin-polarised): from 16 s (8 atoms, 392 k-points, 5 steps) to 2.8 min (32 atoms, 175 k-points, 9 steps) on 16 vCPUs (AMD EPYC), summing to 5.0 min.", "r²SCAN single point with band energies (16 atoms, 432 k-points, bands at 205 k-points, spin-polarised): 68 s on 16 vCPUs (AMD EPYC).", "r²SCAN single point with density of states (16 atoms, 5×5×5 k-mesh, 10×10×10 k-mesh for the density of states, spin-polarised): 47 s on 16 vCPUs (AMD EPYC).", "r²SCAN+SOC single point with density of states (16 atoms, 5×5×5 k-mesh, 10×10×10 k-mesh for the density of states): 99 s on 16 vCPUs (AMD EPYC).", "Together these used 3.7 vCPU-hours."]}}